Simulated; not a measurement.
{"formula": "BeTe", "space_group": "P6_3mc", "property": "electric field gradients and quadrupole couplings", "method": {"name": "r²SCAN", "program": "dft", "known_error": "In our tests on 74 crystals, 83 quadrupole couplings of various elements lay typically 10% from the measured ones, and within 25% four times in five, though small ones can be far off."}, "notes": ["The gradients are for atoms at rest. Vzz is the tensor's principal value of largest size. A coupling is the size of eQVzz/h, for the isotope's tabulated quadrupole moment Q (Stone, IAEA, INDC(NDS)-0833, 2021).", "Spin–orbit coupling is left out, which can move the gradients at and beside Te. In our tests it moved some heavy elements' by next to nothing, and Bi's in Bi₂Se₃ by over half.", "The remaining notes are on the crystal's structure and ground state.", "The gap in r²SCAN is typically 20 to 30% too narrow, by our tests.", "With spin–orbit coupling a gap in r²SCAN is usually too narrow, so it needn't be nearer the real one than the gap without."], "structure": {"cell": {"a": 3.987, "c": 6.582}, "sites": [["Be", "2b", "1/3", "2/3", 0], ["Te", "2b", "1/3", "2/3", 0.3736]], "relaxed_in": "r²SCAN", "starting_structure": "a calculated one from the Materials Project"}, "values": {"sites": {"Be": {"Vzz_1e21_V_per_m2": 0.011, "asymmetry": 0.0, "Vzz_axis": "along c (towards a neighbouring Te)", "isotope": "9Be", "quadrupole_coupling_size_MHz": 0.015, "highest_NQR_line_MHz": 0.007}, "Te": {"Vzz_1e21_V_per_m2": 1.56, "asymmetry": 0.0}}}, "ground_state": {"method": "r²SCAN", "program": "dft", "energy_above_hull_meV_per_atom": 6, "magnetic_order": "none"}, "notes_on_the_results": {"notes": ["The remaining notes are on the crystal's structure and ground state.", "The crystal lies 6 meV per atom above another structure of this formula, one from the Materials Project in space group F-43m."]}, "run_times": {"this_property": ["r²SCAN single point with electric field gradients (4 atoms, 600 k-points): 5 s on 4 vCPUs (AMD EPYC)."]}}